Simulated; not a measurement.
{"formula": "K2SrP4O12", "space_group": "I-4", "property": "second-order optical susceptibility", "method": {"name": "r²SCAN perturbation theory to third order, for the electrons at low frequency with the ions held", "program": "The DFT code, with our own scripts for the figures over directions", "known_error": "In our tests on 17 crystals with gaps over 1.5 eV in r²SCAN, a main entry was typically 15% from the one measured with infrared light and at worst 3 times it, in NaNO₂, and small entries were far rougher."}, "notes": ["The response has local fields but no excitons, and keeps r²SCAN's own gap, which is about 6.6 eV on its k-mesh, though a mesh can miss the band edges.", "d is half of χ⁽²⁾, in Voigt's notation with x, y and z along a, b and c. Symmetry, and Kleinman's at low frequency, gives the entries that aren't listed, and all change sign in the inverted crystal.", "A powder's d is Kurtz and Perry's root mean square over orientations, which ignores phase matching. The largest d is a size, without its sign.", "Miller's ratio is the powder's d over the cube of the mean linear susceptibility.", "The remaining notes are on the crystal's structure and ground state.", "The gap in r²SCAN is typically 20 to 30% too narrow, by our tests."], "values": {"powder_d_pm_per_V": 0.19, "largest_d_with_pump_and_harmonic_polarised_alike_pm_per_V": 0.26, "light_polarised_for_that_d": "at θ = 55° from z and φ = −5° from x", "d_pm_per_V": {"d31": 0.23, "d14": -0.04}, "refractive_indices_for_light_polarised": {"across c": 1.538, "along c": 1.518}, "miller_ratio_pm_per_V": 0.079}, "structure": {"cell": {"a": 7.441, "c": 10.166}, "sites": [["K", "4e", 0, 0, 0.1738], ["Sr", "2c", 0, 0.5, 0.25], ["P", "8g", 0.1585, 0.2193, 0.5338], ["O", "8g", 0.0535, 0.8045, 0.565], ["O", "8g", 0.1135, 0.6926, 0.0416], ["O", "8g", 0.1888, 0.752, 0.337]], "relaxed_in": "r²SCAN", "starting_structure": "a measured one from the Crystallography Open Database"}, "ground_state": {"method": "r²SCAN", "program": "dft", "energy_above_hull_meV_per_atom": 0, "magnetic_order": "none"}, "run_times": {"this_property": ["r²SCAN DFPT Raman tensors and χ⁽²⁾ with their ground state (19 atoms, 3×3×3 k-mesh, further k-points of its own for the field's response): 38 s on 16 vCPUs (AMD EPYC)."]}}